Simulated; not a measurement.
{"formula": "MgVPt6", "space_group": "P4/mmm", "property": "plasma frequency and Fermi velocity", "method": {"name": "r²SCAN", "program": "The DFT code and BoltzTraP2 26.3.1", "known_error": "In our tests on 28 metals, its plasma frequencies missed the measured ones by 13% in the median and were mostly too high, most of all in the magnets Fe and FeSn, at 1.7 and 2.6 times the measured."}, "notes": ["BoltzTraP2 interpolated the bands from 3900 irreducible k-points. The sums over the Fermi surface are at 300 K, without spin–orbit coupling. The plasma frequency is Drude's, unscreened. All electrons are taken to have one mean free path λ, which isn't calculated. Correlations that make electrons heavier are left out.", "These are the figures of the magnetic order that is given, and can change much with that order.", "The remaining notes are on the crystal's structure and ground state.", "r²SCAN can give a metal moments that are too large, or that the real one lacks, and can choose the wrong order."], "values": {"plasma_frequency_eV": 4.04, "rms_fermi_velocity_1e5_m_per_s": 3.39, "resistivity_times_mean_free_path_1e-16_ohm_m2": 11.0, "lowest_plasma_frequency_eV": 3.06, "highest_plasma_frequency_eV": 4.46, "resistivity_times_mean_free_path_along_best_axis_1e-16_ohm_m2": 9.25, "resistivity_times_mean_free_path_along_worst_axis_1e-16_ohm_m2": 17.6}, "structure": {"cell": {"a": 3.906, "c": 7.817}, "sites": [["Mg", "1a", 0, 0, 0], ["V", "1b", 0, 0, 0.5], ["Pt", "1c", 0.5, 0.5, 0], ["Pt", "1d", 0.5, 0.5, 0.5], ["Pt", "4i", 0, 0.5, 0.2572]], "relaxed_in": "r²SCAN", "starting_structure": "a calculated one from the Alexandria database"}, "ground_state": {"method": "r²SCAN", "program": "dft", "energy_above_hull_meV_per_atom": 0, "magnetic_order": "antiferromagnetic"}, "notes_on_the_results": {"notes": ["The plasma frequency is 4.46 eV in the ab plane and 3.06 along c, with a root mean square of 4.04. On their own k-mesh, these sums have 0.81 states per eV and atom at the Fermi level.", "The resistivity times λ is 9.25 × 10⁻¹⁶ Ω m² in the ab plane and 17.6 along c, with a harmonic mean of 11.0."]}, "run_times": {"this_property": ["r²SCAN single point with band energies, 26 runs (16 atoms, 392 k-points, spin-polarised): from 31 s (bands at 44 k-points) to 86 s (bands at 320 k-points) on 16 vCPUs (AMD EPYC), summing to 31 min.", "BoltzTraP2, band interpolation and Boltzmann transport, 5 runs (16 atoms, 28 bands): from 5 s (44 irreducible k-points) to 32 s (1,467 irreducible k-points) on 4 vCPUs (AMD EPYC), summing to 59 s.", "BoltzTraP2, band interpolation and Boltzmann transport (16 atoms, 28 bands, 3,900 irreducible k-points): 82 s on 32 vCPUs (Intel Xeon).", "Together these used 9.0 vCPU-hours."]}}